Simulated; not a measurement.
{"property": "capture of carriers at a defect's level", "host": "zinc-blende CdTe", "formula": "CdTe", "space_group": "F-43m", "defect": "W on a site of Cd", "symbol": "W_Cd", "level": "(+2/+1)", "series": ["Capture at the levels of W_Cd in zinc-blende CdTe", "Capture at the (+2/+1) level of W_Cd in zinc-blende CdTe, alone and with a neighbouring defect", "Capture at the (+2/+1) level of defects on a site of Cd in zinc-blende CdTe", "Capture at the (+2/+1) level of W on a cation's site, in several hosts"], "method": "Every value is calculated by DFT, and not measured, in our plane-wave PAW DFT code. Each is under its method's name: the screened hybrid HSE06; DD-r²SCAN, which is r²SCAN with a share of 1/ε∞ = 0.133 of unscreened exact exchange; the middle-range hybrid HISS; or plain r²SCAN, whose gap is too narrow. The cell has 216 sites, on r²SCAN's lattice, with one mean-value k-point and smooth cutoffs centred on 330 eV (HSE06 and HISS) and 540 eV (DD-r²SCAN and r²SCAN). The defect's runs and the band edges take large frozen cores for Cd and Te. Each charge's start came from a search of many sites, shapes and spins in r²SCAN and HSE06. HSE06 relaxed those starts. To find two states that a downhill path joins, one charge's structure is then given the other charge and relaxed. Each method relaxed both states at those spins, and followed each along the line through the minima, with closed shells kept unpolarised. Lower electronic states were searched for at both minima's structures, and not at the other points. The points take a looser SCF tolerance than the default, which moved a test's energy by under 0.2 meV. Where the carrier leaves its orbital on the defect, the difference of the two curves is extended as a straight line. Levels have Kumagai and Oba's correction (Phys. Rev. B 89, 195205), and count from that method's own band edges. The ions beyond the cell are added, as a second vibration that a point charge displaces, to the relaxation energies, Huang–Rhys factors, light, barriers and cross-sections. Cross-sections follow Alkauskas, Yan and Van de Walle (Phys. Rev. B 90, 075202), on each method's anharmonic curves. All take HSE06's electron–phonon coupling with the bands within 26 meV of the edge, uncorrected for the cell's charge, and a point charge's Sommerfeld factor at HSE06's harmonic mean mass. That analysis is by our own code. There is no spin–orbit coupling, dispersion term, vibrational entropy or narrowing of the gap by vibrations.", "lab_check": {"result": "This kind missed most of the marks that were set before it was compared with measurements. Only its levels passed. The figures are HSE06's, mostly for Si, Ge and GaN, and no gate oxide or silicon nitride was checked.", "levels": "Passed in HSE06 and DD-r²SCAN, and missed in the other two. 55 of 57 were found, and missed by 0.13 eV on average (10% of the gap), and by up to 0.67. DD-r²SCAN's missed by 0.13, HISS's by 0.18 and r²SCAN's by 0.28. Differences within a host missed by 0.14 eV, which is 90% of their mean size, though those over 0.2 eV had the right sign in 93% of pairs. The only three in oxides (Ga₂O₃ and ZnO) were all about 0.4 eV too shallow (34 to 71% of their depth). HSE06's gaps of GaN and AlN are 8% too narrow, and the other hybrids' 5 to 16% too wide. Oxides' gaps may be further off.", "relaxation_energies": "Missed. 20 were too large by 0.17 eV on average (53% of the measured mean), as an offset and not a factor, and the other hybrids' were larger still. In GaN about 0.07 eV of that comes from how the measured ones are defined. Changes within a host were good to 28%, and those over 0.1 eV had the right sign in 96% of pairs. Ten phonon energies were 37% too low, largely as they leave out the ions beyond the cell.", "light": "Missed. All 16 energies were too low, by 0.45 eV on average (17%; DD-r²SCAN's missed by 12% and HISS's by 11%) and by up to 1.3 in ZnO, though changes over 0.2 eV within a host all had the right sign. Ten widths in GaN were within 11% on average, but their order was unreliable.", "cross_sections": "Missed badly. 30 of 44 got a value. The 16 that release under three times their relaxation energy were off by a median factor of 10, and by up to 10⁵. The other 14 were off by a median factor of about 6,000, and by up to 10¹⁰ or more, nearly all too low, as were all 7 at attractive centres.", "barriers": "Missed. The cross-sections' own had a value for only 11, which missed by 0.02 eV on average, or as much as their size. Of the 16 classical barriers on the curves, 8 were under 0.1 eV, and the rest were 0.12 to 2.3 eV. So a high barrier or a small cross-section here doesn't show that the real capture is slow."}, "known_error": "A random sample, of 69 levels of 25 defects, was repeated in HSE06 in a cell about twice as large, at one k-point. In gaps over 2 eV the levels moved by 0.3% of the gap on average, the relaxation energies by 1.5% of their mean and the barriers by 5% of theirs. In narrower gaps those were 1.3%, 7% and 27%, the last mostly in a few cases. Cross-sections typically moved under twofold, but at worst by over 10⁵ (in Ge). By the later, fuller set of those repeats, about one in nine distances between the minima, and one in seven Huang–Rhys factors, moved by 10% or more. Searching 26 crossings in all coordinates changed their barriers by about 20% of their mean, and lowered 5 by over 0.1 eV. In a small cell, VASP's HSE06 repeated 172 sums of the two relaxation energies to 0.3% of their mean in the wider gaps, and to 0.5% in the narrower. In one more it ended in another electronic state, and was 55% higher. A barrier that rests on an extended curve is rough. Searching 47 defects again, with three times the random moves, found a state that was over 0.1 eV lower at 5 of their 154 stable charges (3%), all in oxides.", "definitions": "Q is the mass-weighted distance along the straight line from the higher charge's minimum (x = 0) to the lower's (x = 1). A charge's relaxation energy is its energy at the other's structure above its own minimum. Its phonon energy is from the cell's curvature along Q about that minimum, and its Huang–Rhys factor counts the phonons in its relaxation. A barrier on the curves is the least classical energy at which the two states meet, with the carrier at its band's edge. Tunnelling or a crossing off the line can make a real activation energy far lower, and a repulsive centre's field adds to it. Marcus's is (released − λ)²/4λ, for the mean relaxation energy λ, where the two are within twofold. A capture is inverted if it releases more than the final charge's relaxation energy. Light's energies are vertical ones, between the level and that band's edge. They're given where they lie in the gap and both charges keep the carrier on the defect, and don't show that it glows. A width is at half height, for a Gaussian. It takes one vibration along the line for all those in the cell, and so is narrower than they would give wherever soft and stiff ones both take part. A cross-section is for direct capture by many phonons alone, into one final structure, and is the coefficient over √(3kT/m), with the density-of-states mass. It leaves out capture through excited or hydrogen-like states, other vibrations, Auger capture and light, so a real one can be far larger. The carrier is taken to be in its band, though many oxides trap holes by themselves. A host's atom between the sites, with an empty site beside it, has sometimes just swung aside by about 1 Å, with its bonds whole. A small v is a vacancy.", "band_gap_eV": {"HSE06": 1.51, "DD-r²SCAN": 1.8, "HISS": 1.85, "r²SCAN": 1.17}, "level_above_valence_band_eV": {"HSE06": 0.76, "DD-r²SCAN": 0.87, "HISS": 0.75, "r²SCAN": 0.65}, "distance_between_the_minima_u½Å": {"HSE06": 5.78, "DD-r²SCAN": 5.65, "HISS": 5.57, "r²SCAN": 5.52}, "longest_move_of_an_atom_Å": {"HSE06": 0.25, "DD-r²SCAN": 0.25, "HISS": 0.25, "r²SCAN": 0.24}, "part_of_each_relaxation_energy_from_ions_beyond_the_cell_eV": 0.04, "states": [{"charge": 2, "net_spin_μB": 2, "structure_in_HSE06": "One W lies on a 4-fold site of Cd, with 4 Te at 2.64 Å.", "relaxation_energy_eV": {"HSE06": 0.34, "DD-r²SCAN": 0.34, "HISS": 0.37, "r²SCAN": 0.29}, "phonon_energy_meV": {"HSE06": 8, "DD-r²SCAN": 9, "HISS": 9, "r²SCAN": 8}, "Huang_Rhys_factor": {"HSE06": 37.0, "DD-r²SCAN": 37.0, "HISS": 38.0, "r²SCAN": 33.0}}, {"charge": 1, "net_spin_μB": 3, "structure_in_HSE06": "One W lies on a 4-fold site of Cd, with 4 Te at 2.69 to 2.70 Å.", "relaxation_energy_eV": {"HSE06": 0.32, "DD-r²SCAN": 0.33, "HISS": 0.37, "r²SCAN": 0.27}, "phonon_energy_meV": {"HSE06": 9, "DD-r²SCAN": 9, "HISS": 10, "r²SCAN": 8}, "Huang_Rhys_factor": {"HSE06": 34.0, "DD-r²SCAN": 34.0, "HISS": 36.0, "r²SCAN": 30.0}}], "electron_capture": {"reaction": "W_Cd(+2) + e⁻ → W_Cd(+1)", "centre": "attractive", "energy_released_eV": {"HSE06": 0.76, "DD-r²SCAN": 0.93, "HISS": 1.1, "r²SCAN": 0.52}, "barrier_rests_on_an_extended_curve_in": "HSE06, DD-r²SCAN, HISS and r²SCAN", "barrier_on_the_curves_eV": {"HSE06": 0.15, "DD-r²SCAN": 0.29, "HISS": 0.36, "r²SCAN": 0.07}, "Marcus's_barrier_eV": {"HSE06": 0.14, "DD-r²SCAN": 0.27, "HISS": 0.36, "r²SCAN": 0.05}, "emitted_light_eV": {"HSE06": 0.43, "DD-r²SCAN": 0.61, "HISS": 0.73, "r²SCAN": 0.25}, "its_width_at_0_K_eV": {"HSE06": 0.13, "DD-r²SCAN": 0.13, "HISS": 0.14, "r²SCAN": 0.11}, "absorbed_light_that_frees_the_carrier_eV": {"HSE06": 1.09, "DD-r²SCAN": 1.27, "HISS": 1.47, "r²SCAN": 0.81}, "doubts_on_the_cross_section": "An attractive centre often captures much faster through its hydrogen-like states.", "direct_multiphonon_cross_section_at_300_K_cm²": {"HSE06": 1.2e-16, "DD-r²SCAN": 9e-19, "HISS": 6.1e-20, "r²SCAN": 2.2e-15}, "its_range_among_the_hybrids_in_decades": 3.3, "in_HSE06": {"coupling_eV_per_u½Å": 0.0025, "coupling_taken_at": "W_Cd(+1)", "Sommerfeld_factor_at_300_K": 9.5, "coefficient_at_300_K_cm³_per_s": 4.5e-09, "cross_section_cm²": {"150 K": 2.9e-18, "450 K": 4.1e-16}, "its_activation_energy_near_300_K_eV": 0.1}}, "hole_capture": {"reaction": "W_Cd(+1) + h⁺ → W_Cd(+2)", "centre": "repulsive", "energy_released_eV": {"HSE06": 0.76, "DD-r²SCAN": 0.87, "HISS": 0.75, "r²SCAN": 0.65}, "barrier_on_the_curves_eV": {"HSE06": 0.13, "DD-r²SCAN": 0.21, "HISS": 0.1, "r²SCAN": 0.11}, "Marcus's_barrier_eV": {"HSE06": 0.14, "DD-r²SCAN": 0.21, "HISS": 0.1, "r²SCAN": 0.12}, "emitted_light_eV": {"HSE06": 0.42, "DD-r²SCAN": 0.52, "HISS": 0.38, "r²SCAN": 0.36}, "its_width_at_0_K_eV": {"HSE06": 0.14, "DD-r²SCAN": 0.14, "HISS": 0.15, "r²SCAN": 0.13}, "absorbed_light_that_frees_the_carrier_eV": {"HSE06": 1.08, "DD-r²SCAN": 1.19, "HISS": 1.12, "r²SCAN": 0.92}, "direct_multiphonon_cross_section_at_300_K_cm²": {"HSE06": 9.5e-18, "DD-r²SCAN": 7.8e-19, "HISS": 2.5e-17, "r²SCAN": 2.4e-17}, "its_range_among_the_hybrids_in_decades": 1.5, "in_HSE06": {"coupling_eV_per_u½Å": 0.0052, "coupling_taken_at": "W_Cd(+2)", "Sommerfeld_factor_at_300_K": 0.038, "coefficient_at_300_K_cm³_per_s": 1.2e-10, "cross_section_cm²": {"150 K": 8.5e-20, "450 K": 5.7e-17}, "its_activation_energy_near_300_K_eV": 0.14}}, "agreement_between_methods": {"the_level_lies": {"in the gap's upper half": "HSE06 and r²SCAN", "in the gap's lower half": "DD-r²SCAN and HISS"}, "the_lower_barrier_on_the_curves_is": {"neither, within 0.05 eV or both too high": "HSE06 and r²SCAN", "the hole's": "DD-r²SCAN and HISS"}, "the_electron's_capture_is": {"inverted": "HSE06, DD-r²SCAN, HISS and r²SCAN"}, "the_hole's_capture_is": {"inverted": "HSE06, DD-r²SCAN, HISS and r²SCAN"}, "range_of_λ_among_the_hybrids_as_percent_of_its_mean": 11}, "atoms_in_HSE06": {"orbital_that_takes_the_carrier": "By Löwdin's projections at x = 0.5 and one k-point, which can make like atoms differ, it has 51% on W1 (mostly d) and 16% on Te1 (mostly p), and 2% on the half of the atoms that is furthest from the defect.", "bonds_and_near_distances_that_change_most_Å_from_+2_to_+1": ["Cd1–Te3 2.994 → 2.902", "Cd2–Te2 2.994 → 2.902", "Cd3–Te4 2.994 → 2.904", "Cd7–Te1 2.997 → 2.922", "Cd6–Te1 2.996 → 2.922", "Cd5–Te1 2.996 → 2.924"], "columns": "atom | place at x = 0, in Å from the defect's middle | move to x = 1, in Å | moments at x = 0 and 1, in μB | Bader charges likewise", "nearest_atoms": ["W1 | 0.00 0.00 0.00 | -0.11 0.12 -0.12 | 1.61 2.37 | 0.97 0.89", "Te1 | -1.52 1.52 -1.52 | -0.16 0.14 -0.14 | 0.04 0.07 | -0.59 -0.69", "Te2 | 1.52 1.53 1.52 | 0.03 -0.07 0.02 | 0.04 0.07 | -0.59 -0.60", "Te3 | 1.52 -1.52 -1.53 | 0.03 -0.03 0.08 | 0.04 0.07 | -0.59 -0.60", "Te4 | -1.53 -1.52 1.52 | 0.07 -0.01 0.02 | 0.04 0.06 | -0.59 -0.60", "Cd1 | 3.31 -3.31 0.07 | -0.01 0.01 -0.01 | 0.01 0.03 | 0.62 0.62", "Cd2 | 3.31 -0.07 3.31 | -0.01 0.01 -0.02 | 0.01 0.03 | 0.62 0.62", "Cd3 | 0.07 -3.31 3.31 | -0.01 0.02 -0.02 | 0.01 0.03 | 0.62 0.62", "Cd4 | -0.08 -3.31 -3.32 | 0.06 0.07 0.08 | 0.01 0.02 | 0.62 0.63", "Cd5 | 0.07 3.32 -3.31 | -0.03 0.02 -0.02 | 0.01 0.01 | 0.62 0.62", "Cd6 | -3.31 3.32 0.07 | -0.03 0.03 -0.03 | 0.01 0.01 | 0.62 0.62", "Cd7 | -3.32 -0.07 -3.32 | -0.03 0.03 -0.03 | 0.01 0.01 | 0.62 0.62"]}, "curves_in_HSE06": {"columns": "x | Q in u½Å | the cell's energy in eV above its own minimum, of W_Cd(+2) | of W_Cd(+1). Brackets mark a point that the curve leaves out, as one charge's electrons are changing their state there or before it, and a dash one that wasn't obtained.", "points": ["-3.27 | -18.90 | 2.601 | –", "-2.35 | -13.61 | 1.388 | –", "-1.50 | -8.66 | 0.584 | –", "-0.70 | -4.04 | 0.132 | (0.621)", "0.00 | 0.00 | 0.000 | 0.282", "0.25 | 1.45 | 0.018 | 0.162", "0.50 | 2.89 | 0.073 | 0.074", "0.75 | 4.34 | 0.165 | 0.019", "1.00 | 5.78 | 0.296 | 0.000", "1.69 | 9.75 | 0.858 | 0.149", "2.37 | 13.68 | 1.694 | 0.610", "3.05 | 17.64 | (2.455) | 1.403", "3.77 | 21.82 | – | 2.596"]}, "host_crystal": {"primitive_cell_Å": ["3.2787 -3.2787 0.0000", "-3.2787 0.0000 -3.2787", "3.2787 3.2787 0.0000"], "supercell_matrix": [[-3, -6, -3], [-3, 0, 3], [-3, 0, -3]], "nearest_image_Å": 19.7, "means_over_directions_in_r²SCAN": {"optical_permittivity": 7.52, "static_permittivity": 10.7, "mean_longitudinal_optical_phonon_meV": 20}, "masses_of_one_band_and_valley_in_HSE06": {"electron": {"density_of_states": 0.097, "harmonic_mean": 0.097}, "hole": {"density_of_states": 0.79, "harmonic_mean": 0.22}}}, "run_times": ["HSE06 relaxation and search for lower electronic states in our DFT code, 3 runs (216 atoms): 57 to 90 s each on one H100.", "HSE06 in our DFT code: both charges' relaxations, the points of both curves, and the searches for lower electronic states (216 atoms): 761 s on one H100.", "HSE06 relaxation of the perfect supercell, and band edges in the primitive cell, in our DFT code (216 atoms): 21 s on one H100.", "HSE06 electron–phonon couplings with the band edges in our DFT code (216 atoms): 409 s on one H100.", "DD-r²SCAN in our DFT code: both charges' relaxations, the points of both curves, and the searches for lower electronic states (216 atoms): 1,845 s on one H100.", "DD-r²SCAN relaxation of the perfect supercell, and band edges in the primitive cell, in our DFT code (216 atoms): 25 s on one H100.", "HISS in our DFT code: both charges' relaxations, the points of both curves, and the searches for lower electronic states (216 atoms): 852 s on one H100.", "HISS relaxation of the perfect supercell, and band edges in the primitive cell, in our DFT code (216 atoms): 27 s on one H100.", "r²SCAN in our DFT code: both charges' relaxations, the points of both curves, and the searches for lower electronic states (216 atoms): 8,785 s on 32 vCPUs (Intel Xeon 6975P-C).", "r²SCAN relaxation of the perfect supercell, and band edges in the primitive cell, in our DFT code (216 atoms): 107 s on 32 vCPUs (Intel Xeon)."]}